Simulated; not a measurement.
{"formula": "CsMnNpS3", "space_group": "P2_1/m", "property": "Mössbauer parameters", "of": {"nucleus": "237Np"}, "method": {"name": "r²SCAN+rVV10", "program": "dft", "known_error": "In our tests its isomer shifts missed 6 measured ones by 6 mm/s on average, of a range of 92."}, "notes": ["The parameters are for atoms at rest. They are calculated with harder PAW data than usual. Velocities are for the γ ray of 59.54 keV. The coupling is eQVzz, for the ground level's tabulated quadrupole moment Q of +3886 mb (Stone, IAEA, INDC(NDS)-0833, 2021).", "The isomer shift is against NpAl₂, from the density at the nucleus by a straight line that is fitted to the measured shifts of 6 sites. So few sites, of which only one is in a metal, make the known error itself unsure. The one of Np(VI) was missed by 16 mm/s when it was left out of the fit. We haven't compared this nucleus's calculated couplings with measured ones.", "Spin–orbit coupling is left out, which can move the gradients at and beside Np. In our tests it moved some heavy elements' by next to nothing, and Bi's in Bi₂Se₃ by over half.", "The gradients are those of the magnetic state, whose order, uneven filling of the orbitals or slight distortion can give a site a gradient or an asymmetry that the structure's symmetry forbids.", "The remaining notes are on the crystal's structure and ground state.", "A partly filled 5f shell has several states in r²SCAN, and a calculation can end in one that is up to 0.1 eV per atom above the lowest, with another gap and another ranking of the magnetic orders.", "The ground state's moments on neptunium are the spins alone, without the orbital moments that spin–orbit coupling brings. The real moments on neptunium, and their order, may be quite different, or they may vanish.", "r²SCAN puts the filled 5f levels of neptunium too high and the empty ones too low, so the real gap may be much wider than r²SCAN's.", "With spin–orbit coupling a gap in r²SCAN+rVV10 is usually too narrow, so it needn't be nearer the real one than the gap without.", "r²SCAN+rVV10 can choose the wrong magnetic order, or give one to a crystal that really has none."], "structure": {"cell": {"a": 9.371, "b": 4.113, "c": 9.735, "beta": 109.25}, "sites": [["Cs", "2e", 0.2073, 0.25, 0.2376], ["Mn", "2e", 0.0788, 0.25, 0.602], ["Np", "2e", 0.6692, 0.25, 0.1462], ["S", "2e", 0.126, 0.25, 0.8532], ["S", "2e", 0.53, 0.25, 0.8485], ["S", "2e", 0.8179, 0.25, 0.4605]], "relaxed_in": "r²SCAN+rVV10", "starting_structure": "a calculated one from the Alexandria database"}, "values": {"sites": {"Np": {"isomer_shift_mm_per_s": 19, "quadrupole_coupling_mm_per_s": null}}}, "ground_state": {"method": "r²SCAN+rVV10", "program": "dft", "energy_above_hull_meV_per_atom": 28, "magnetic_order": "antiferromagnetic"}, "notes_on_the_results": {"notes": ["At Np the calculation gives a quadrupole coupling eQVzz of +42.41 mm/s, from Vzz = +21.7 at 43° to its shortest bond (to S) and η = 0.32, with Vzz in 10²¹ V/m².", "No quadrupole coupling is given as a value, since the f shell may be partly filled, and this calculation can't be relied on for which of its orbitals are filled.", "No hyperfine field is given, since at Np it usually comes mostly from the 5f electrons' orbital moment, which needs spin–orbit coupling."]}, "run_times": {"this_property": ["r²SCAN+rVV10 single point with electric field gradients (12 atoms, 120 k-points, spin-polarised, 800 eV cutoff): 6.1 min on 16 vCPUs (Intel Xeon)."]}}